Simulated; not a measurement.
{"formula": "BaSrNi4Si2", "space_group": "P-6m2", "property": "Bader charges", "method": {"name": "r²SCAN, with Bader's analysis of the density", "program": "our DFT code", "known_error": "In our tests on over 100 crystals, our DFT code's and VASP's mean charges of an element differed by 0.01 e in the median, and by about 0.3 e at most, in perchlorates, where our DFT code's match a calculation with all the electrons."}, "notes": ["A Bader charge is not an oxidation state: in a salt it's usually smaller, and in an alloy it also counts how the atoms share the space.", "Our own script averages the atoms' charges, and gives any maximum of the density on a bond between two like atoms of a non-metal or metalloid to those atoms.", "Electrons between the atoms, as in an electride, count as an atom's unless the density has a maximum there."], "structure": {"cell": {"a": 4.022, "c": 10.852}, "sites": [["Ba", "1a", 0, 0, 0], ["Sr", "1d", "1/3", "2/3", 0.5], ["Ni", "2g", 0, 0, 0.2888], ["Ni", "2h", "1/3", "2/3", 0.2263], ["Si", "2i", "2/3", "1/3", 0.2589]], "relaxed_in": "r²SCAN", "starting_structure": "a calculated one from the Open Quantum Materials Database"}, "values": {"mean_charges_e": {"Ba": 1.16, "Sr": 1.35, "Ni": -0.53, "Si": -0.19}, "mean_basin_volumes_Å3": {"Ba": 27.7, "Sr": 20.0, "Ni": 16.4, "Si": 19.3}}, "ground_state": {"method": "r²SCAN", "program": "our DFT code", "energy_above_hull_meV_per_atom": 23, "magnetic_order": "none"}, "run_times": {"this_property": ["Our DFT code, r²SCAN single point with Bader charges (8 atoms, 720 k-points): 36 s on 4 vCPUs (AMD EPYC)."]}}